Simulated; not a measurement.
{"formula": "Sc3Ag2In3", "space_group": "P-62m", "property": "Bader charges", "method": {"name": "r²SCAN, with Bader's analysis of the density", "program": "our DFT code", "known_error": "In our tests on over 100 crystals, our DFT code's and VASP's mean charges of an element differed by 0.01 e in the median, and by about 0.3 e at most, in perchlorates, where our DFT code's match a calculation with all the electrons."}, "notes": ["A Bader charge is not an oxidation state: in a salt it's usually smaller, and in an alloy it also counts how the atoms share the space.", "Our own script averages the atoms' charges, and gives any maximum of the density on a bond between two like atoms of a non-metal or metalloid to those atoms.", "Electrons between the atoms, as in an electride, count as an atom's unless the density has a maximum there."], "values": {"mean_charges_e": {"Sc": 1.51, "Ag": -1.34, "In": -0.62}, "mean_basin_volumes_Å3": {"Sc": 12.4, "Ag": 25.3, "In": 27.8}}, "structure": {"cell": {"a": 7.523, "c": 3.49}, "sites": [["Sc", "3f", 0.4052, 0, 0], ["Ag", "2d", "1/3", "2/3", 0.5], ["In", "3g", 0.7613, 0, 0.5]], "relaxed_in": "r²SCAN", "starting_structure": "a calculated one from the Alexandria database"}, "ground_state": {"method": "r²SCAN", "program": "our DFT code", "energy_above_hull_meV_per_atom": 37, "magnetic_order": "none"}, "run_times": {"this_property": ["Our DFT code, r²SCAN single point with Bader charges (8 atoms, 686 k-points): 17 s on 4 vCPUs (AMD EPYC)."]}}